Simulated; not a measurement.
{"material": "amorphous Ge₃₁S₄₀Te₂₉", "family": "infrared chalcogenide glasses", "design": {"base": "Te", "second": "S", "second_percent": 40, "third": "Ge", "third_percent": 31, "fourth": null, "fourth_percent": 0}, "nominal_atomic_percent": {"Ge": 31.0, "S": 40.0, "Te": 29.0}, "method": "A learned potential (a NEP) cooled 6 melts of about 100 atoms (starting temperature 1200 K) at 0.7 K/ps, under 0.3 GPa, and another, PET-MAD, annealed them. r²SCAN+rVV10 then relaxed each glass's atoms and volume at 0 K. The melts were cooled under a load, which was chosen to bring six trial glasses near their measured densities. So fast a quench leaves more disorder than a real glass has, and the composition may really crystallise or unmix. VASP then calculated the cells in r²SCAN+rVV10 at one k-point, without spin. A cell counts as relaxed if no force is over 0.15 eV/Å. A learned potential proposes how the ions follow a strain or a field, and directions in which it slides are pinned. That can leave one cell's modulus a fifth too high. The moduli are Voigt's averages, an upper bound. Neighbours are counted within 0.4 Å of the sum of their covalent radii but not across four-membered rings, and their means are over the atoms. The mean bond length averages each kind of bond's median. The formation energy is from the elements' crystals and molecules, whose runs had their own cutoff and k-meshes, with no correction. The electrons' responses are plain r²SCAN's. The spectrum is of independent electrons on a finer mesh, with the empty bands raised by HSE06's shift. Tauc's line is fitted where α is 100,000 to 400,000 per cm. The index is at 1550 nm, from that spectrum alone. The index leaves out the defects' absorption, below the Tauc gap or under 0.25 eV in r²SCAN. A nearly gapless cell's index can be a fifth from the others'.", "check_against_measurements": {"summary": "Against measurements on chalcogenide films and glasses, this method's mean error, and its root-mean-square error in a change, were: density 3% low and 4% (32 cases, and 1 with no value); Young's modulus 14% low and 20% (32 cases); index 7% high and 11% (18 cases); dielectric constant κ 4% high and 24% (8 cases, and 2 with no value); Tauc gap 22% low and 29% (27 cases). Over amorphous materials of all sorts, they were 1% high and 2% for 50 bond lengths, and 1% high and 13% for 53 coordination numbers. Between like materials the Tauc gap did no better than predicting no change. There were too few cases to judge dielectric constant κ. No formation energy or thermal conductivity was compared.", "properties": {"density": {"bar": "met", "least_change_taken_as_resolved": "10%"}, "Young's modulus": {"bar": "missed, with an error in a change of 20%, against a bar of 13% and 44% for predicting no change", "least_change_taken_as_resolved": "22%"}, "refractive index": {"bar": "missed, with an error in a change of 11%, against a bar of 3.5% and 22% for predicting no change", "least_change_taken_as_resolved": "13%"}, "mean bond length": {"bar": "missed, with an error in a change of 2.7% among films, against a bar of 2% and 22% for predicting no change", "least_change_taken_as_resolved": "4%"}, "mean coordination number": {"bar": "missed, with an error in a change of 13% (15% among films), against a bar of 10% and 69% for predicting no change", "least_change_taken_as_resolved": "17%"}}, "failed": {"Tauc gap, between like materials": "an error in a change of 29%, against a bar of 9% and 24% for predicting no change"}}, "remarks": ["Tauc's line is fitted to the cells' mean r²SCAN spectrum of independent electrons, raised by that much, where α is 100,000 to 400,000 cm⁻¹."], "density_g_per_cm3": {"mean": 3.949, "standard_error": 0.018, "cells": 6}, "youngs_modulus_gpa": {"mean": 18.467, "standard_error": 0.797, "cells": 6}, "refractive_index": {"mean": 2.987, "standard_error": 0.161, "cells": 4}, "static_dielectric_constant": {"mean": 12.31, "standard_error": 1.129, "cells": 3}, "tauc_gap_ev": {"mean": 0.893, "standard_error": 0.082, "cells": 4}, "mean_coordination": {"mean": 2.627, "standard_error": 0.007, "cells": 6}, "mean_bond_length_angstrom": {"mean": 2.401, "standard_error": 0.002, "cells": 6}, "formation_energy_ev_per_atom": {"mean": -0.139, "standard_error": 0.003, "cells": 6}, "reuss_lower_bound_on_youngs_modulus_gpa": 16.54, "neighbours": {"Ge": {"Ge": {"number": 0.204, "median_distance_angstrom": 2.498}, "S": {"number": 2.565, "median_distance_angstrom": 2.245}, "Te": {"number": 1.113, "median_distance_angstrom": 2.616}}, "S": {"Ge": {"number": 1.988, "median_distance_angstrom": 2.245}, "Te": {"number": 0.038, "median_distance_angstrom": 2.461}}, "Te": {"Ge": {"number": 1.19, "median_distance_angstrom": 2.616}, "S": {"number": 0.052, "median_distance_angstrom": 2.461}, "Te": {"number": 0.874, "median_distance_angstrom": 2.766}}}, "spectrum": {"note": "Near and below the gap it includes the defect states that so fast a quench leaves.", "photon_energy_ev": [0.4, 0.9, 1.4, 1.9, 2.4, 2.9, 3.4, 3.9], "epsilon_2": [0.0, 1.262, 0.965, 3.524, 5.029, 5.933, 6.289, 6.693]}, "notes_on_the_results": {"remarks": ["Cell 3 gave no response to a field. Its ε∞ was very uneven or far too large, as a level in the gap can make it, and is left out.", "HSE06's highest filled and lowest empty levels at Γ, which may be a defect's, lie 1.28, 1.47, 0.95, 1.28 eV apart in the cells. It puts the six levels on each side of the gap 0.46 eV further apart, on average, than r²SCAN does.", "The cells' own indices are 2.773, 2.809, 3.425, 2.895, and those cells' mean density is 3.968 g/cm³."]}, "run_times": ["melt and quench on a learned NEP in LAMMPS, and an anneal on PET-MAD-S 1.6, 6 runs (100 atoms): 1,117 to 1,717 s each on 4 vCPUs (AMD EPYC).", "r²SCAN+rVV10 relaxation in VASP, 6 runs (100 atoms): 668 to 3,524 s each on 16 vCPUs (AMD EPYC, Intel Xeon).", "r²SCAN response to a field in VASP, 4 runs (100 atoms): 1,478 to 2,640 s each on 16 vCPUs (AMD EPYC, Intel Xeon).", "r²SCAN+rVV10 force constants in VASP, 4 runs (100 atoms): 666 to 853 s each on 16 vCPUs (AMD EPYC, Intel Xeon).", "r²SCAN+rVV10 elastic constants in VASP, 6 runs (100 atoms): 1,147 to 1,597 s each on 16 vCPUs (AMD EPYC, Intel Xeon).", "HSE06 levels in VASP, 4 runs (100 atoms): 209 to 399 s each on 16 vCPUs (AMD EPYC).", "r²SCAN optical spectrum in VASP, 4 runs (100 atoms): 519 to 644 s each on 16 vCPUs (AMD EPYC, Intel Xeon)."]}